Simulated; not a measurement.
{"fragment": "SiCl4", "formula": "SiCl4", "covered_by": "Co*, 6 in the cell, or 5.4 a nm²", "face": "CoSi₂(111)", "about": "Part of a network of reactions for the thermal atomic layer deposition of CoSi2 on itself. The slab was cut from the crystal at rev-vdW-DF2's lattice (a = 5.349 Å), and is 10.7 Å thick, with its lowest 50% of atoms held and Si outermost. In rev-vdW-DF2 it had the lowest surface energy of 18 endings of 9 low-index faces that aren't polar, each in its smallest cell, at chemical potentials midway between those of the film's equilibria with its two neighbouring solids. In rev-vdW-DF2's tests of this slab with Cl, CO and an adatom, a finer k-mesh than the energies' moved an energy of adsorption by up to 0.02 eV (1.6%), a wider cell (where the site was the same) by 0.01 eV (1.2%), and more held layers by 0.09 eV (7.5%), where the percentages are of those energies' mean size.", "method": "Plane-wave PAW DFT in our DFT code. rev-vdW-DF2 made the structures and vibrations, from starts that learned potentials proposed, and r²SCAN+rVV10, optB88-vdW and RPBE are single points on those structures. optB88-vdW is close kin to rev-vdW-DF2, so their agreement shows little. RPBE has no dispersion, so it binds large fragments too weakly, to the slab and to each other. A star marks what is adsorbed. Energies are electronic, with no zero-point energy unless they say so. PET-MAD ran with D3 dispersion. The slab is Co36Si72, with its lowest 54 atoms held, in a cell of 1.12 nm² by 30 Å, with a dipole correction. Its k-mesh is 2×2 shifted for structures and 3×3 shifted for energies, which are extrapolated from a Gaussian smearing of 0.2 eV. Each energy had a search for lower electronic states. rev-vdW-DF2's also tested for a magnet, and the other methods have spin only where it found one. But r²SCAN+rVV10, which favours magnets, was tried with spin on this layer in any case. In a bond or a structure the slab's atoms are marked (s) and the layer's (l), and z is from the slab's highest atom under the layer alone. Atoms count as bonded within 1.22 times the sum of their covalent radii plus 0.1 Å, and hollows of different stacking aren't told apart. Wavenumbers are with the slab held still, so by the reduced mass the stretch of a bond to one of its atoms is too low, by up to about half where that atom is much the lighter. The layer is held still too, so the stretch of a heavy atom's bond to one of its light atoms can be several times too low. The layer serves as the surface. Its atoms stay near their places in the lowest arrangement found in which all touch the slab, and none of the slab's moves by over about 1.8 Å. Each energy is taken against that layer alone. Whatever the equation names is added to the whole layer. Whether such a layer would form, or last at a process's temperature, isn't tested here.", "the_layer_alone_in_rev-vdW-DF2": {"copies_by_their_bonds": {"Co to 3 Co and 4 Si": 6}}, "known_errors": ["Against 9 binding energies of H, O and small molecules on Ru, Rh and Ir, derived from measurements, the mean absolute error was 0.33 eV (29% of the mean size) in rev-vdW-DF2, 0.49 (43%) in r²SCAN+rVV10, 0.33 (29%) in optB88-vdW and 0.29 (25%) in RPBE. In rev-vdW-DF2, all of them were too strong. RPBE's error is mostly that of NH₃ and two alkanes, which it binds too weakly or not at all. In rev-vdW-DF2, 7 differences between them of over 0.2 eV (0.61 on average) were 25% off, and 100% had the right sign. So rev-vdW-DF2 missed our pass mark (0.2 eV and 25%, with differences under 50% off and 85% right in sign). Trends between faces are barely tested. No measured case had a halogen, a precursor or a large ligand, or was on Mo or a compound.", "That check is of clean faces. Among spectators only two values were checked, water's binding among O on Ru and CO's barrier to burning among O on Rh (with 0.44 of a layer, against the measured 0.5), and the mean absolute error was 0.18 eV (20% of the mean size) in rev-vdW-DF2, 0.33 (37%) in r²SCAN+rVV10, 0.18 (21%) in optB88-vdW and 0.27 (30%) in RPBE. These are too few for a pass.", "A lower arrangement may exist. A fragment that is no step's reactant has seldom had such a start.", "Of 161 random states and tops on covered faces, a search twice as long from another seed found one lower by over 0.1 eV for 29 (18%), by 1.12 eV at most, and only a higher one for 25. It found one for 1 of the 2 that had none.", "In 14 random cases with no spin in the narrower cells, VASP's r²SCAN+rVV10 gave the saddles' heights over their two ends within 0.008 eV of this program's on average (1.0% of their mean size), and 0.04 eV at worst."], "search": "The learned potential PET-MAD relaxed 112 starts, and then 96 changes to the lowest. The starts brought the free molecule down onto the layer, so a lower form may lie behind a barrier. Another learned potential relaxed the lowest again, with more starts. DFT relaxed 5 of the proposed structures.", "reaction": "SiCl4(g) → SiCl4*", "its_energy_eV": {"covered": {"rev-vdW-DF2": -1.03, "r²SCAN+rVV10": -0.97, "optB88-vdW": -1.06, "RPBE": 0.15, "range": "1.21 eV, 151% of their mean size (0.09 eV without RPBE)", "signs": "differ, but only by RPBE's"}, "clean": {"rev-vdW-DF2": -0.4, "r²SCAN+rVV10": -0.42, "optB88-vdW": -0.51, "RPBE": 0.22}}, "rise_from_the_clean_face_eV": {"rev-vdW-DF2": -0.62, "r²SCAN+rVV10": -0.55, "optB88-vdW": -0.55, "RPBE": -0.07, "range": "0.55 eV, 123% of their mean size (0.07 eV without RPBE)", "signs": "agree"}, "in_rev-vdW-DF2": {"bonded": "Cl to 1 Co (×3)", "bonded_on_the_clean_face": "no bond to the slab", "bonds_to_the_slab_Å": {"Cl1–Co(l)": [2.36], "Cl4–Co(l)": [2.36], "Cl5–Co(l)": [2.36]}, "own_bonds_Å": {"Cl1–Si2": 2.07, "Si2–Cl3": 2.04, "Si2–Cl4": 2.07, "Si2–Cl5": 2.07}, "bader_charge_e": -0.1, "bader_charges_e": {"Cl1": -0.71, "Si2": 2.75, "Cl3": -0.71, "Cl4": -0.71, "Cl5": -0.71}, "work_function_eV": {"the_layer_alone": 4.79, "with_it": 4.04}, "wavenumbers_cm-1": "44 44 50 85 85 101 165 166 190 190 207 332 518 518 576", "structure_Å": "Cl1 0.00 0.00 2.71; Si2 0.00 1.95 3.41; Cl3 0.00 1.95 5.44; Cl4 -1.69 2.93 2.71; Cl5 1.69 2.93 2.71; Co(l) 0.00 -0.18 0.36; Co(l) -1.84 3.02 0.36; Co(l) 1.85 3.02 0.36"}, "notes": ["SiCl4* is bound differently on the clean face (no bond to the slab), so the two faces' values are of unlike states."], "doubts": ["Some of these results are doubtful; see the notes after them."], "notes_on_the_results": {"doubts": ["SiCl4* has a moment in r²SCAN+rVV10 that differs from rev-vdW-DF2's by over 2 μB, so that energy may include the slab's own magnetism.", "The layer alone has a moment in r²SCAN+rVV10 that differs from rev-vdW-DF2's by over 2 μB, so that energy may include the slab's own magnetism."]}, "run_times": ["a search for a fragment's layers with the learned potential PET-MAD (134 atoms): 1,951 s on 16 vCPUs (AMD EPYC).", "anneals by molecular dynamics, and relaxations with a learned potential, and not DFT (114 atoms): 98 s on one shared H100.", "relaxations with a learned potential, and not DFT, 2 runs (114 to 119 atoms): 1 to 23 s each on one shared H100.", "rev-vdW-DF2 relaxation of a slab in our DFT code, 9 runs (114 to 119 atoms): 121 to 916 s each on 16 vCPUs (AMD EPYC, Intel Xeon).", "rev-vdW-DF2 single point on a slab in our DFT code, with a search for lower electronic states, 4 runs (114 to 119 atoms): 42 to 898 s each on 16 vCPUs (AMD EPYC, Intel Xeon).", "a search for a fragment's poses with the learned potential PET-MAD (119 atoms): 863 s on 16 vCPUs (Intel Xeon).", "r²SCAN+rVV10 single point on a slab in our DFT code, with a search for lower electronic states, 2 runs (114 to 119 atoms): 174 to 181 s each on 16 vCPUs (AMD EPYC).", "optB88-vdW single point on a slab in our DFT code, with a search for lower electronic states, 2 runs (114 to 119 atoms): 60 to 183 s each on 16 vCPUs (AMD EPYC, Intel Xeon).", "RPBE single point on a slab in our DFT code, with a search for lower electronic states, 2 runs (114 to 119 atoms): 46 to 64 s each on 16 vCPUs (AMD EPYC).", "r²SCAN+rVV10 single point on a slab in our DFT code, with a search for lower electronic states, 2 runs (114 to 119 atoms): 382 to 613 s each on 32 vCPUs (AMD EPYC, Intel Xeon).", "rev-vdW-DF2 force constants of an adsorbate by finite differences in our DFT code (119 atoms): 478 s on 16 vCPUs (AMD EPYC)."]}